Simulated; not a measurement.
{"formula": "Ba2TeS4", "space_group": "P2_1/m", "property": "band gap", "method": {"name": "HSE06, without phonons or spin–orbit coupling, but for the values that name the coupling", "program": "dft", "known_error": "In our tests on 150 semiconductors to which it gave 1 to 4 eV, HSE06 missed the measured gap by 0.3 eV on average, and was up to about 1 eV too narrow in ionic ones."}, "notes": ["The change that spin–orbit coupling makes to the gap is from HSE06 made self-consistent with it.", "Coordinates of k are in the reciprocal axes of the conventional cell."], "structure": {"cell": {"a": 7.162, "b": 6.627, "c": 8.965, "beta": 108.8}, "sites": [["Ba", "2e", 0.096, 0.25, 0.4153], ["Ba", "2e", 0.727, 0.25, 0.9377], ["Te", "2e", 0.5358, 0.25, 0.3425], ["S", "2e", 0.1999, 0.25, 0.0945], ["S", "2e", 0.8107, 0.25, 0.6142], ["S", "4f", 0.3143, 0.0132, 0.7531]], "relaxed_in": "r²SCAN+rVV10", "starting_structure": "a calculated one from the Alexandria database"}, "values": {"band_gap_eV": 2.21, "gap_type": "direct", "valence_top_at": "zone-boundary point k = (0, 0, 0.5)", "conduction_bottom_at": "zone-boundary point k = (0, 0, 0.5)", "least_direct_gap_eV": 2.21, "band_gap_with_spin_orbit_eV": 2.19, "least_direct_gap_with_spin_orbit_eV": 2.19}, "ground_state": {"method": "r²SCAN+rVV10", "program": "dft", "energy_above_hull_meV_per_atom": 59, "band_gap_eV": 1.73, "band_gap_with_spin_orbit_eV": 1.7, "magnetic_order": "none"}, "run_times": {"this_property": ["HSE06 single point with band energies, 2 runs (14 atoms): 12 s (12 k-points, bands at 1 k-point) and 21 s (24 k-points, bands at 6 k-points) on 16 vCPUs (AMD EPYC).", "HSE06+SOC single point with band energies (14 atoms, 12 k-points, bands at 1 k-point): 66 s on 16 vCPUs (AMD EPYC).", "Together these used 26 vCPU-minutes."]}}